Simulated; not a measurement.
{"formula": "SrB2S4", "space_group": "P2_1/c", "property": "point defect", "of": {"defect": "interstitial H"}, "method": {"name": "r²SCAN supercell at one k-point, searched from several starting structures in PBEsol, corrected for its size, and set against HSE06's band edges", "program": "VASP 6.6.1, with our DFT code for the band edges and the permittivity, and pydefect 0.10.1 for the correction", "known_error": "Hydrogen's levels were 0.07 eV from measured ones on average in eight semiconductors, though in wide gaps it came out deep where a shallow state is also seen; formation energies were 0.5 eV off for Schottky and Frenkel pairs, nearly all in halides, and a like calculation of neutral oxygen vacancies was 0.8 eV off."}, "notes": ["Charges from +1 to −1 were calculated, in a supercell of 84 atoms whose images lie 10.3 Å apart. There, at one mean-value k-point, away from Γ, VASP relaxed eleven defect structures with PBEsol, and then, with r²SCAN, the best at each charge that the defect held. A relaxation stops, often at its first step in the second functional, once it is predicted to gain under 4 meV more in the first or 8 meV in the second, and that gain is counted. One that runs out of steps may have up to 50 meV left. The size correction (after Kumagai and Oba) uses a static permittivity of 8.4 to 10.9 by axis.", "Only its likeliest places were calculated, so a lower one may have been missed. Only the nearest neighbours are listed, so longer bonds may be left out. HSE06 often makes so wide a gap too narrow, by a few tenths of an eV or, in the widest, by over 2 eV, so levels may lie further from one edge or both than is given, and one just inside the true gap may be missed. The edges' error also passes into the formation energies of charged states, and of those with a shallow or localised carrier.", "The remaining notes are on the crystal's structure and ground state.", "The gap in r²SCAN is typically 20 to 30% too narrow, by our tests."], "caution": "Some of these results are doubtful; see the notes after them.", "structure": {"cell": {"a": 6.512, "b": 14.204, "c": 6.12, "beta": 109.98}, "sites": [["Sr", "4e", 0.1889, 0.1032, 0.3043], ["B", "4e", 0.2709, 0.7278, 0.8202], ["B", "4e", 0.4657, 0.5839, 0.5689], ["S", "4e", 0.0857, 0.7389, 0.0062], ["S", "4e", 0.2673, 0.0075, 0.8563], ["S", "4e", 0.3708, 0.5998, 0.8301], ["S", "4e", 0.4724, 0.1957, 0.0609]], "relaxed_in": "r²SCAN", "starting_structure": "a measured one from the Crystallography Open Database"}, "values": {"host_band_gap_eV": 3.83, "stable_charges": [1, -1], "transition_levels": [{"charges": "+1/-1", "above_valence_band_eV": 1.45, "below_conduction_band_eV": 2.38}], "formation_energy_with_fermi_level_at_valence_band_top_eV": {"+1": -0.21, "-1": 2.69}, "formation_energy_with_fermi_level_in_mid_gap_eV": 0.78, "growth_for_these_energies": {"favours_the_defect": "most", "chemical_potentials_from_elements_at_0_K_eV": {"H": -0.71}, "in_equilibrium_with": ["H₂ gas at 1000 K and 1 bar"]}}, "ground_state": {"method": "r²SCAN", "program": "our DFT code", "energy_above_hull_meV_per_atom": 0, "magnetic_order": "none"}, "notes_on_the_results": {"notes": ["Aligned by the mean electrostatic potential, HSE06's valence-band top lies 0.42 eV below r²SCAN's, and its conduction-band bottom 0.27 eV above r²SCAN's, whose gap is 3.13 eV with the supercell's settings. Unless it is said below, a deep level stays put while those edges move, so its depth changes by that edge's shift.", "The level (+1/−1) takes more than one electron at once (negative U), and there the charge 0 lies 0.42 eV higher with its hole self-trapped (and its self-interaction taken out).", "At a charge of +1, it has 1 S at 1.33 Å. At a charge of −1, it has 1 B at 1.20 Å, and one B atom has moved 1.0 Å towards it.", "The following capture's numbers are only for information, and aren't settled, since one of its two states is never stable. At a charge of 0 the defect can capture an electron from the conduction-band bottom, which frees 2.80 eV. The atoms then move, by 7.4 amu^½ Å in mass-weighted distance, and give 0.88 eV to phonons, so the emission peaks at 1.91 eV. Of that relaxation, 0.16 eV is the correction for the cell's size, mostly for the ions' polarisation beyond it. The motion and its forces are only those within the cell. By the forces that set off that motion, the phonons' mean energy is 36 meV, and so the Huang–Rhys factor is 24. That makes the band 0.42 eV wide at half its height in the cold, and 0.54 eV at 300 K. The two states' parabolas cross 1.0 eV up, which is the classical barrier to capture without light. Any error in HSE06's gap passes into these energies. This capture is at the level (0/−1), 1.03 eV above the valence-band top and 2.80 eV below the conduction-band bottom. That isn't among the levels above, since the state at a charge of 0 misses being stable by 0.42 eV where it comes nearest. In that state the hole traps itself. It is shared by two S, which close from 3.92 to 2.97 Å and hold 45% and 34% of its orbital.", "With the Fermi level at the valence-band top, the formation energy is 1.66 eV at a charge of 0. By these runs that charge is never stable.", "H₂ is taken as no richer than at 1000 K and 1 bar, and all else is at 0 K. Steam and hydrogen's other gaseous compounds are counted only as solids at 0 K, so in a crystal that hydrogen reduces easily the true formation energy is higher. With the Fermi level less than 0.21 eV above the valence-band top, or less than 1.14 eV below the conduction-band bottom, its energy is below zero, so it would form until it had pushed the Fermi level back."]}, "run_times": {"this_property": ["Our DFT code, r²SCAN single point (28 atoms, 20 k-points): 17 s on 4 vCPUs (AMD EPYC).", "Our DFT code, HSE06 single point with band energies (28 atoms, 12 k-points, bands at 1 k-point): 1.8 min on 16 vCPUs (AMD EPYC).", "Our DFT code, r²SCAN single point with band energies (28 atoms, 40 k-points, bands at 4 k-points): 12 s on 16 vCPUs (AMD EPYC).", "Our DFT code, r²SCAN DFPT Γ-point phonons, permittivity and Born charges with their ground state (28 atoms, 20 k-points, 80-point k-mesh for the density and further k-points of its own for the field's response): 2.5 min on 16 vCPUs (AMD EPYC).", "pydefect, finite-size charge corrections, 18 runs: 3 to 7 s each on 4 vCPUs (AMD EPYC), summing to 75 s.", "Its runs, timed or not, include those on the perfect crystal, and any on an element, but not those behind its hull of competing phases."]}}